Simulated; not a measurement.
{"film": "amorphous Sc₂O₃", "guest": "Ca", "charge": "+2", "method": "Plane-wave PAW DFT in our DFT code, at Γ, in fixed periodic cells with one added atom of the guest. Many starts were proposed by a learned potential, and r²SCAN found every structure here, with a cutoff of 330 eV, coarse grids and a held total spin. Energies are single points at those structures, with a free spin and the program's search for lower electronic states, in r²SCAN, r²SCAN+rVV10 and PBEsol at 570 eV, and in HSE06 and DD-PBE0 at 510 eV. (The cutoffs are smooth, and the program's warnings quote their upper ends, 10% higher.) Another method may prefer another site, spin or path than r²SCAN's. DD-PBE0 is PBE0 with 1/ε∞ of exact exchange, here 0.23. A full shell with a wide gap was tested for a magnetic state only in r²SCAN. There is no spin–orbit coupling, and no thermal or zero-point term. A cell's highest filled and lowest empty Kohn–Sham levels are given where they lie at the guest, shifted for its images, which can put them outside the gap.", "cells": "The film is modelled by 6 periodic cells, with no surface, which were chosen from 11 for a low energy and a wide gap. First the learned potential PET-MAD-S 1.6 quenched them from the melt at a median rate of about 300 K/ps, with springs to keep hot anions from pairing. r²SCAN, in an earlier build of our DFT code, then aged each by keeping whichever of over 100 local disturbances lowered it, and r²SCAN+rVV10 relaxed it to zero stress. This record uses 2 of them.", "check_against_measurements": "This film and charge haven't been checked. In the method's main check, which it missed, singly charged ions' barriers in SiO₂ and As₂Se₃ were about a quarter too low. Six looser comparisons were from 56% too low to 31% too high, and four disputed or doubtful measurements were missed by factors of 2 to 9.", "known_errors": "Cells' barriers scatter by a median 21% of their mean. A missed chain leaves a barrier too high, and a missed site too low. Searched twice as hard from another seed, 11 barriers under 2.8 eV moved by a mean of 7% (37% at worst). Higher ones are usually too high: 11 moved by a mean of 12% (39% at worst), mostly downwards. The RPA, at r²SCAN's structures, differed from 113 full shells' barriers by a mean of 4%, and VASP's r²SCAN from 14 barriers by 1%. In cells four times as large, 9 barriers at charge +1 moved by a mean of 1.4%, and 3 other saddles weren't found again. Real films have rarer and deeper traps, and other defects, than a few small cells do.", "film_alone": {"atoms_in_a_cell": {"O": 63, "Sc": 42}, "density_g_per_cm3": 3.88, "r²SCAN_permittivity_at_Γ_as_a_median_of_three_cells": {"static": 20.17, "optical": 4.29}, "gap_at_Γ_eV": {"r²SCAN": 4.35, "r²SCAN+rVV10": 4.34, "PBEsol": 3.83, "HSE06": 5.58, "DD-PBE0": 6.14}}, "definitions": "A cell's barrier is the highest top on the lowest chain of hops found that takes the guest from its lowest site to a site at least 10 Å away, and counts from the lowest site. The search, in r²SCAN, pulled the guest from the low sites in many directions, ran elastic bands between some of them, converged the saddles that mattered, and relaxed to both sides of each. The other methods were run only at the first site and r²SCAN's one or two highest tops, so they can miss their own highest. It's that atom's own barrier, with no field and no other defect. The charge is the whole cell's, and the barrier has no correction for its images. The film's strain energy is that of its atoms as they stand, with the guest taken away, over the untouched film. Its lasting change compares the last site with the first, each emptied and relaxed. Two of the film's atoms count as bonded up to 0.33 Å over their covalent radii's sum, unless both are Si, Ge, B or P and they share two or more N, O or C neighbours. A bond is listed as broken or made only if their distance also changes by over 0.5 Å, and a metal's contacts with metals, Si or Ge aren't listed.", "this_charge's_mean_energy_over_the_stablest_at_mid-gap_eV": {"r²SCAN": 0.0, "HSE06": 0.0}, "methods_spread_percent_of_r²SCAN's": 10, "methods_agree_on_the_cells'_order": true, "by_cell": {"cell 1": {"search": "10 paths that a learned potential proposed, 261 pulls and 16 bands met 108 sites and 48 converged saddles, in 9,734 force calls, of which the last 5,078 gained little or nothing.", "r²SCAN": {"lowest_site": {"film's_bonds_changed": {"broken": {"Sc–O": 10}, "made": {"Sc–O": 7}}, "neighbours_Å": "O 2.27, O 2.32, O 2.38, O 2.39, O 2.42, O 2.58, O 2.77", "guest's_Bader_charge_e": 1.56, "cell's_moment_μB": 0, "film's_strain_energy_eV": 2.81, "atoms_within_3.6_Å_of_the_guest_xyz": "O 0.25 -1.03 -2.01; O -0.25 -1.13 2.01; O 1.25 1.67 1.13; O 1.86 0.98 -1.14; O -2.36 -0.42 -0.32; O 2.21 -1.30 0.33; O -0.88 2.35 -1.17; Sc 1.13 2.75 -0.64; O 0.01 -3.15 0.05; Sc 1.47 -2.48 -1.27; Sc 3.08 0.56 0.63; Sc -2.42 1.06 -1.82; Sc -1.87 -2.30 1.35; Sc -1.09 0.41 3.14; Sc 1.82 0.01 -2.86; Sc 1.56 -2.35 1.92; O -1.99 1.95 1.98"}, "highest_top": {"distance_from_the_lowest_site_Å": 2.4, "film's_bonds_changed_since_then": {"broken": {"Sc–O": 2}, "made": {"Sc–O": 4}}, "neighbours_Å": "O 2.08, O 2.08, O 2.30, O 2.35, Sc 2.75", "guest's_Bader_charge_e": 1.51, "cell's_moment_μB": 0, "film's_strain_energy_eV": 3.7, "atoms_within_3.6_Å_of_the_guest_xyz": "O 2.07 -0.21 0.13; O -1.70 -0.21 1.19; O -0.31 2.27 -0.11; O -0.37 0.44 -2.28; Sc 1.77 0.55 -2.03; Sc -2.01 1.75 -1.09; Sc -0.84 -1.77 2.32; O 1.29 1.79 2.34; Sc 2.51 0.18 2.05; O -3.08 0.04 -1.44; O 1.00 -1.05 3.08; O 2.45 2.20 -1.00; O -2.00 -2.45 -1.36; O 2.36 -1.28 -2.18; Sc -3.19 -1.37 0.12; Sc -1.77 -1.04 -2.83; O 0.18 -3.32 1.28; Sc -0.03 3.14 1.70"}, "hops": [{"top_eV": 3.42, "neighbours_at_the_top_Å": "O 2.08, O 2.08, O 2.30, O 2.35, Sc 2.75", "next_site_eV": 2.91, "neighbours_there_Å": "O 2.10, O 2.14, O 2.17, O 2.23, O 2.90, O 2.94", "guest_moves_Å": 3.3, "film's_largest_move_Å": 0.9, "lesser_sites_passed": 1}, {"top_eV": 3.26, "neighbours_at_the_top_Å": "O 2.15, O 2.16, O 2.39, O 2.39, O 2.44, O 2.47, O 2.56, Sc 2.73, Sc 2.76, Sc 2.88", "next_site_eV": 0.42, "neighbours_there_Å": "O 2.18, O 2.21, O 2.22, O 2.29, O 2.41, O 2.44", "guest_moves_Å": 2.4, "film's_largest_move_Å": 2.1, "lesser_sites_passed": 4}, {"top_eV": 1.48, "neighbours_at_the_top_Å": "O 2.07, O 2.07, O 2.28, O 2.40, O 2.46, O 2.49, Sc 2.94", "next_site_eV": 1.16, "neighbours_there_Å": "O 2.10, O 2.12, O 2.19, O 2.28, O 2.48, O 2.58, O 2.80", "guest_moves_Å": 2.3, "film's_largest_move_Å": 1.1}, {"top_eV": 2.77, "top_is": "the highest point of a pull or a band, as no saddle converged", "neighbours_at_the_top_Å": "O 2.06, O 2.07, O 2.17, O 2.60, O 2.70, O 2.70, Sc 2.91, O 2.98", "next_site_eV": 0.88, "neighbours_there_Å": "O 2.16, O 2.21, O 2.24, O 2.31, O 2.36, O 2.37", "guest_moves_Å": 0.4, "film's_largest_move_Å": 1.3}, {"top_eV": 2.17, "neighbours_at_the_top_Å": "O 2.08, O 2.09, O 2.26, O 2.58, O 2.79, Sc 2.88, O 2.97", "next_site_eV": 0.54, "neighbours_there_Å": "O 2.18, O 2.20, O 2.31, O 2.33, O 2.34, O 2.41", "guest_moves_Å": 2.8, "film's_largest_move_Å": 1.4}, {"top_eV": 1.8, "neighbours_at_the_top_Å": "O 2.13, O 2.13, O 2.18, O 2.49", "next_site_eV": 1.28, "neighbours_there_Å": "O 2.16, O 2.23, O 2.26, O 2.28, O 2.38, O 2.44", "guest_moves_Å": 3.0, "film's_largest_move_Å": 0.5}], "film's_bonds_changed_at_the_end": {"broken": {"Sc–O": 26}, "made": {"Sc–O": 29}}, "lasting_change_in_the_film_eV": -0.86}}, "cell 2": {"search": "8 paths that a learned potential proposed, 811 pulls and 26 bands met 269 sites and 52 converged saddles, in 31,629 force calls, of which the last 884 gained little or nothing. It had gone on from a lower site that was found after it first ended.", "r²SCAN": {"lowest_site": {"film's_bonds_changed": {"broken": {"Sc–O": 39}, "made": {"Sc–O": 46}}, "neighbours_Å": "O 2.20, O 2.25, O 2.31, O 2.42, O 2.46, O 2.54", "guest's_Bader_charge_e": 1.57, "cell's_moment_μB": 0, "film's_strain_energy_eV": 0.05, "atoms_within_3.6_Å_of_the_guest_xyz": "O 1.31 -0.91 1.51; O -0.31 -1.81 -1.31; O 0.65 1.45 -1.68; O -1.87 1.53 0.07; O 0.86 1.99 1.16; O -1.55 -1.32 1.52; Sc -0.32 2.84 -0.43; O -2.72 -0.99 -0.89; Sc -2.97 0.00 0.89; Sc -1.59 -2.72 0.05; O 2.95 -0.70 -1.18; Sc 1.85 0.77 2.62; Sc 2.77 -1.97 0.53; Sc 2.62 1.23 -1.94; Sc -1.76 -1.30 -2.73"}, "highest_top": {"distance_from_the_lowest_site_Å": 6.2, "film's_bonds_changed_since_then": {"broken": {"Sc–O": 26}, "made": {"Sc–O": 25}}, "neighbours_Å": "O 2.19, O 2.20, O 2.30, O 2.39, O 2.41, O 2.63, O 2.69", "guest's_Bader_charge_e": 1.53, "cell's_moment_μB": 0, "film's_strain_energy_eV": 4.95, "atoms_within_3.6_Å_of_the_guest_xyz": "O 0.62 -1.17 -1.74; O 0.59 1.32 1.65; O 0.16 -1.69 1.55; O -1.92 0.39 1.37; O 1.16 1.60 -1.37; O -1.85 -0.23 -1.86; O -1.32 2.30 -0.46; Sc 0.60 2.79 0.18; Sc -0.45 -0.03 2.91; Sc -2.98 -0.33 -0.08; Sc 0.35 0.58 -2.96; Sc -1.13 -2.24 -1.83; O -2.24 -2.19 0.03; Sc 1.62 -2.99 0.18; Sc -2.04 2.46 1.57"}, "hops": [{"top_eV": 4.58, "top_is": "the highest point of a pull or a band, as no saddle converged", "neighbours_at_the_top_Å": "O 2.03, O 2.04, O 2.10, O 2.94", "next_site_eV": 0.24, "neighbours_there_Å": "O 2.23, O 2.24, O 2.30, O 2.38, O 2.46, O 2.54, O 2.61", "guest_moves_Å": 1.1, "film's_largest_move_Å": 1.6, "lesser_sites_passed": 1}, {"top_eV": 4.45, "top_is": "the highest point of a pull or a band, as no saddle converged", "neighbours_at_the_top_Å": "O 2.04, O 2.13, O 2.18, O 2.27, O 2.43, O 2.95", "next_site_eV": 0.32, "neighbours_there_Å": "O 2.23, O 2.24, O 2.31, O 2.36, O 2.44, O 2.54, O 2.69", "guest_moves_Å": 0.1, "film's_largest_move_Å": 0.5}, {"top_eV": 4.97, "neighbours_at_the_top_Å": "O 2.08, O 2.17, O 2.22, O 2.35, Sc 2.56, O 2.65, O 2.79", "next_site_eV": 3.07, "neighbours_there_Å": "O 2.16, O 2.24, O 2.30, O 2.40, O 2.44, O 2.46, Sc 2.66, Sc 2.70, O 2.84", "guest_moves_Å": 5.1, "film's_largest_move_Å": 1.6}, {"top_eV": 4.57, "top_is": "the highest point of a pull or a band, as no saddle converged", "neighbours_at_the_top_Å": "O 2.05, O 2.08, O 2.17, O 2.30, O 2.87", "next_site_eV": 1.34, "neighbours_there_Å": "O 2.30, O 2.30, O 2.32, O 2.38, O 2.46, O 2.54, O 2.67", "guest_moves_Å": 0.7, "film's_largest_move_Å": 2.2}, {"neighbours_at_the_top_Å": "O 2.19, O 2.20, O 2.30, O 2.39, O 2.41, O 2.63, O 2.69", "next_site_eV": 2.18, "neighbours_there_Å": "O 2.18, O 2.19, O 2.19, O 2.25, O 2.44, O 2.52", "guest_moves_Å": 4.9, "film's_largest_move_Å": 2.9, "lesser_sites_passed": 4}, {"top_eV": 5.2, "neighbours_at_the_top_Å": "O 2.15, O 2.15, O 2.20, O 2.50, O 2.78, O 2.87, Sc 2.95", "next_site_eV": 4.47, "neighbours_there_Å": "O 2.14, O 2.26, O 2.26, O 2.33, O 2.37, O 2.55", "guest_moves_Å": 2.8, "film's_largest_move_Å": 1.1}], "film's_bonds_changed_at_the_end": {"broken": {"Sc–O": 35}, "made": {"Sc–O": 35}}, "lasting_change_in_the_film_eV": 2.42}}}, "doubts": ["Some of these results are doubtful; see the notes after them."], "notes_on_the_results": {"doubts": ["In cell 2 the guest leaves the film damaged, so a lower way probably exists, which may be a collective one.", "The search in cell 2 was still finding lower chains or sites near its end."]}, "run_times": ["further relaxations at one charge, in r²SCAN at the searches' cutoff, in our DFT code, 2 runs (106 atoms): 51 to 54 s each on one H100.", "a stretch of the search for hops, in r²SCAN at the searches' cutoff, in our DFT code, 7 runs (106 atoms): 294 to 1,355 s each on one H100.", "searches for saddles and their ends with a learned potential, and not DFT, 6 runs (106 atoms): 341 to 709 s each on one shared H100.", "saddles from proposed paths, in r²SCAN at the searches' cutoff, in our DFT code, 3 runs (106 atoms): 42 to 151 s each on one H100.", "bands that could complete a lower chain, in r²SCAN at the searches' cutoff, in our DFT code, 2 runs (106 atoms): 24 to 43 s each on one H100.", "single points in r²SCAN, with the search for lower states, in our DFT code, 9 runs (105 to 106 atoms): 157 to 779 s each on 8 vCPUs (AMD EPYC 9755).", "single points in r²SCAN, then r²SCAN+rVV10, then PBEsol, with the search for lower states, in our DFT code, 5 runs (106 atoms): 135 to 197 s each on 8 vCPUs (AMD EPYC 9755).", "single points in HSE06, then DD-PBE0, with the search for lower states, in our DFT code, 5 runs (106 atoms): 15 to 27 s each on one H100.", "relaxations of the film with the guest taken out, in r²SCAN at the searches' cutoff, in our DFT code, 3 runs (105 atoms): 188 to 529 s each on 4 vCPUs (AMD EPYC 9755)."]}